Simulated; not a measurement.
{"step": "MoNF3* → MoF3* + N*", "face": "β-Mo₂N(001)", "about": "Part of a network of reactions for the thermal atomic layer deposition of Mo2N on itself. The slab was cut from the crystal at rev-vdW-DF2's lattice (a = 4.244, c = 7.987 Å), and is 10.3 Å thick, with its lowest 67% of atoms held and Mo and N outermost. In rev-vdW-DF2 it had the lowest surface energy of 12 endings with the film's own formula, of 8 low-index faces that aren't polar, each in its smallest cell. In rev-vdW-DF2's tests of this slab with Cl, CO and an adatom, a finer k-mesh than the energies' moved an energy of adsorption by up to 0.03 eV (1.3%), a wider cell (where the site was the same) by 0.01 eV (0.4%), and more held layers by 0.01 eV (0.6%), where the percentages are of those energies' mean size. In rev-vdW-DF2 3.5% of the bulk crystal's phonon modes are imaginary, down to 125i cm⁻¹, so it may distort, though this slab didn't. By that functional's static energies this ending would take up more N wherever the film is stable, so a lone fragment here binds to a face that would probably be partly covered. Vibrations are taken on a rigid slab, so by the reduced mass the stretch of a bond to one of its N, other than H's, can be a quarter or more too low. The film is taken to be this form of the crystal, though it may grow in another, or be amorphous.", "method": "Plane-wave PAW DFT in our DFT code. rev-vdW-DF2 made the structures and vibrations, from starts that learned potentials proposed, and r²SCAN+rVV10, optB88-vdW and RPBE are single points on those structures. optB88-vdW is close kin to rev-vdW-DF2, so their agreement shows little, and RPBE has no dispersion, so it binds large fragments too weakly. A star marks what is adsorbed. Each fragment is alone in its cell on a clean face, where a film that grows is crowded and rough. Energies are electronic, with no zero-point energy unless they say so. The slab is Mo72N36, with its lowest 72 atoms held, in a cell of 1.08 nm² by 27.5 Å, with a dipole correction. Its k-mesh is 2×2 shifted for structures and 3×3 shifted for energies, which are extrapolated from a Gaussian smearing of 0.2 eV. Each energy had a search for lower electronic states. rev-vdW-DF2's also tested for a magnet, and the other methods have spin only where it found one. Wavenumbers are with the slab held still, so by the reduced mass the stretch of a bond to one of its atoms is too low, by up to about half where that atom is much the lighter. Reactants and products are each at their lowest found, and apart, from runs that aren't among those timed here. Atoms count as bonded within 1.22 times the sum of their covalent radii plus 0.1 Å, and hollows of different stacking aren't told apart.", "search": "The learned potential PET-MAD began 18 scans and 40 guesses with the bonds half made, and refined the lowest, which it also tried at 24 other places. Another learned potential climbed from 32 copies of the lowest tops. DFT tried 4 of the lowest paths, and a lower one may exist. Moves between sites and conformers are taken to be faster than the step. One calculator jumped between all these structures, which is the likely cause of any warning on its trajectory's energy.", "known_errors": ["Against 15 barriers of small molecules on Ru, Rh, Ir and NiAl, derived from measurements (three are those of functionals that match molecular beams, one of them RPBE), the mean absolute error was 0.41 eV (46% of the mean size) in rev-vdW-DF2, 0.50 (55%) in r²SCAN+rVV10, 0.35 (39%) in optB88-vdW and 0.16 (18%) in RPBE. On average rev-vdW-DF2 put the 7 from the gas 0.56 eV (77%) too low, the 5 splittings on the surface 0.29 eV (31%) too low and the 3 recombinations 0.28 eV (22%) too high. In rev-vdW-DF2, 29 differences between them of over 0.2 eV (0.87 on average) were 58% off, and 86% had the right sign. So rev-vdW-DF2 missed our pass mark (0.2 eV and 25%, with differences under 50% off and 85% right in sign). RPBE met it. Trends between faces are barely tested. No measured case had a halogen, a precursor or a large ligand, or was on Mo or a silicide.", "In all 26 whole reactions that were checked against tabulated enthalpies (of metal halides, carbonyls and RuO₄), all four methods put the way from the gaseous precursor to the film too far uphill, by a mean 1.6 to 1.9 eV a molecule (47% to 57% of the mean size). Their spread doesn't show this error, and how it's shared among the steps is unknown.", "A random 162 steps were searched again on PET-MAD alone, about three times as hard and from another seed. In rev-vdW-DF2 its top was over 0.1 eV lower (about 14% of a typical barrier) in 24, and that much higher in 11. Only 10 of the lower ones were converged saddles that lead to the products, and those were at most 0.5 eV lower.", "As a test of the program alone, VASP made r²SCAN+rVV10 single points on the same structures for 1099 steps of smaller fragments without spin. Its barriers differed from our DFT code's by a mean 0.004 eV (0.6% of their mean size), and by at most 0.03."], "outcome": "The top is a saddle that was converged on DFT's forces, with a negative curvature along its mode. DFT relaxations from its two sides gave the structures before and after it. Those could stop at 0.05 eV/Å, so either may be a shelf and no true minimum.", "top_above_the_reactants_eV": {"rev-vdW-DF2": 1.97, "r²SCAN+rVV10": 2.11, "optB88-vdW": 1.97, "RPBE": 2.06, "range": "0.14 eV, 7% of their mean size (0.14 eV without RPBE)"}, "reaction_energy_eV": {"rev-vdW-DF2": 0.47, "r²SCAN+rVV10": 0.64, "optB88-vdW": 0.55, "RPBE": 0.56, "range": "0.17 eV, 31% of their mean size (0.17 eV without RPBE)", "signs": "agree"}, "rates": {"about": "By transition-state theory, at kT/h over the highest in free energy of the top and the two sides, with no tunnelling, diffusion or count of equivalent paths. Where two fragments meet, a constant is per site, and is to be multiplied by both coverages. The adsorbate's atoms vibrate harmonically on a rigid slab, with imaginary modes and those under 50 cm⁻¹ raised to that, which understates the entropy of what is loosely bound.", "°C": [200, 300, 400], "forward": {"rev-vdW-DF2_zero_point_change_to_the_top_eV": -0.06, "rev-vdW-DF2_prefactor_over_the_top_at_300_°C_per_s": "4.4e+13", "log10_rate_constant_per_s": {"rev-vdW-DF2": [-6.7, -3.1, -0.6], "r²SCAN+rVV10": [-8.2, -4.4, -1.6], "optB88-vdW": [-6.8, -3.2, -0.6], "RPBE": [-7.7, -3.9, -1.2], "range": [1.5, 1.3, 1.0], "range_without_RPBE": [1.5, 1.3, 1.0]}}, "backward": {"rev-vdW-DF2_zero_point_change_to_the_top_eV": -0.03, "rev-vdW-DF2_prefactor_over_the_top_at_300_°C_per_s": "1.1e+13", "log10_rate_constant_per_s": {"rev-vdW-DF2": [-2.6, 0.2, 2.1], "r²SCAN+rVV10": [-2.3, 0.4, 2.3], "optB88-vdW": [-1.8, 0.8, 2.7], "RPBE": [-2.5, 0.2, 2.2], "range": [0.8, 0.6, 0.6], "range_without_RPBE": [0.8, 0.6, 0.6]}}}, "in_rev-vdW-DF2": {"apart": {"MoNF3*": "Mo to 4 Mo; F to 1 Mo (×3); N to 1 Mo", "MoF3*": "Mo to 4 Mo; F to 1 Mo (×2)", "N*": "N to 4 Mo"}, "along_the_path": {"before": {"eV_against_the_top_on_the_structures_mesh": -0.98, "parting_Mo1–N5_Å": 1.81, "bonded": "Mo to 4 Mo and 1 N; F to 1 Mo (×2); N to 2 Mo"}, "top": {"eV_against_the_top_on_the_structures_mesh": 0.0, "parting_Mo1–N5_Å": 2.76, "bonded": "Mo to 4 Mo and 1 N; F to 1 Mo (×2); N to 3 Mo"}, "after": {"eV_against_the_top_on_the_structures_mesh": -0.23, "parting_Mo1–N5_Å": 3.48, "bonded": "Mo to 4 Mo and 1 N; F to 1 Mo (×2); N to 4 Mo"}}, "at_the_top": {"bonds_to_the_slab_Å": {"Mo1–N(s)": [2.04], "Mo1–Mo(s)": [2.54, 2.64, 3.19, 3.26], "F2–Mo(s)": [2.14], "F3–Mo(s)": [2.15], "N5–Mo(s)": [2.01, 2.04, 2.3]}, "own_bonds_Å": {"Mo1–F2": 2.12, "Mo1–F3": 2.05, "Mo1–F4": 1.88}, "bader_charge_e": -1.65, "bader_charges_e": {"Mo1": 1.53, "F2": -0.7, "F3": -0.66, "F4": -0.62, "N5": -1.19}, "work_function_eV": {"clean": 4.15, "with_it": 4.79}, "d_band_centre_of_the_bonded_atoms_when_clean_eV": -0.31, "largest_move_of_a_slab_atom_Å": 0.34, "wavenumbers_cm-1": "76i 81 98 116 141 162 197 241 272 284 381 395 473 496 623", "structure_Å": "Mo1 0.00 0.00 1.62; F2 -1.15 1.78 1.71; F3 -1.80 -0.90 2.00; F4 0.77 -1.09 2.94; N5 2.59 0.38 0.75; Mo(s) -1.54 2.07 -0.37; Mo(s) 1.51 -0.91 -0.35; N(s) 0.02 0.62 -0.32; Mo(s) -1.54 -1.03 -0.12; Mo(s) 1.73 1.96 -0.21; Mo(s) 4.27 -0.83 -0.24"}}, "run_times": ["a search for a fragment's poses with the learned potential PET-MAD (113 atoms): 1,070 s on 16 vCPUs (AMD EPYC).", "a search for a step's saddles with the learned potential PET-MAD (113 atoms): 802 s on 16 vCPUs (AMD EPYC).", "rev-vdW-DF2 search for a saddle and its ends in our DFT code, with the learned potential PET-MAD choosing the steps, 2 runs (113 atoms): 1,029 to 3,362 s each on 16 vCPUs (Intel Xeon).", "rev-vdW-DF2 relaxation of a slab in our DFT code (108 atoms): 56 s on 16 vCPUs (AMD EPYC).", "rev-vdW-DF2 single point on a slab in our DFT code, with a search for lower electronic states, 3 runs (108 to 113 atoms): 31 to 1,487 s each on 16 vCPUs (AMD EPYC, Intel Xeon).", "r²SCAN+rVV10 single point on a slab in our DFT code, with a search for lower electronic states, 2 runs (108 to 113 atoms): 227 to 502 s each on 16 vCPUs (AMD EPYC, Intel Xeon).", "optB88-vdW single point on a slab in our DFT code, with a search for lower electronic states, 2 runs (108 to 113 atoms): 95 to 170 s each on 16 vCPUs (Intel Xeon).", "RPBE single point on a slab in our DFT code, with a search for lower electronic states, 2 runs (108 to 113 atoms): 57 to 122 s each on 16 vCPUs (AMD EPYC, Intel Xeon).", "searches for saddles and their ends with a learned potential, and not DFT (113 atoms): 31 s on one shared H100.", "rev-vdW-DF2 force constants of an adsorbate by finite differences in our DFT code (113 atoms): 574 s on 16 vCPUs (AMD EPYC)."]}